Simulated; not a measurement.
{"formula": "CuCrO2", "space_group": "R-3m", "property": "magnetic ordering temperature, exchange couplings and magnons", "method": {"name": "r²SCAN+U (U = 1 eV on Cr) fit to collinear orders' energies, with a classical Monte Carlo", "program": "The DFT code and UppASD 6.0.2", "known_error": "On oxides and fluorides with a U it was mostly too low, and came within a quarter of the measured ordering temperature for 7 of 9 in our first test but only 1 of 11 in a second, where it gave 0.1 to 2 times the measured one, and it was far too high for a ferromagnetic iodide."}, "notes": ["These values belong to the calculated collinear order, which may well not be the real one, and another order would have others.", "The couplings are from the energies of collinear orders, with the relaxed crystal held. 18 runs were made, in cells of up to 16 atoms. The k-meshes have 60 to 121 points.", "The model leaves out anisotropy, which can hold a collinear order against a small gain.", "The Curie–Weiss temperature is much rougher than an ordering temperature, and can have the wrong sign where couplings compete.", "A coupling's neighbours are the number of such pairs that an atom of its first site has, on average.", "With the same couplings, quantum spins S would have mean-field and Curie–Weiss temperatures (S + 1)/S times as large as these classical ones.", "With a U the couplings and magnons may still be too strong. Classical spins order too low, which can hide that in the temperature.", "The remaining notes are on the crystal's structure and ground state.", "In our tests on oxides, the gap in r²SCAN with a U missed measured ones by 0.5 eV on average, and was about as often too wide as too narrow.", "r²SCAN+U can choose the wrong magnetic order, or give one to a crystal that really has none."], "caution": "Some of these results are doubtful; see the notes after them.", "values": {"neel_temperature_K": null, "mean_field_temperature_K": null, "curie_weiss_temperature_K": -42, "model_keeps_the_order": false, "magnon_bandwidth_meV": null, "mean_spins_with_what_they_induce_μB": {"Cr": 3.0}, "chief_couplings": [{"pair": "Cr–Cr", "distance_Å": 2.97, "neighbours": 6, "spins": "67% opposed", "J_meV": -1.45}, {"pair": "Cr–Cr", "distance_Å": 5.15, "neighbours": 6, "spins": "67% opposed", "J_meV": 0.13}, {"pair": "Cr–Cr", "distance_Å": 5.94, "neighbours": 6, "spins": "parallel", "J_meV": -0.24}, {"pair": "Cr–Cr", "distance_Å": 6.65, "neighbours": 6, "spins": "parallel", "J_meV": -0.02}, {"pair": "Cr–Cr", "distance_Å": 7.29, "neighbours": 12, "spins": "67% opposed", "J_meV": -0.1}]}, "measured": ["The measured magnetic order of its Cr atoms is antiferromagnetic, in a proper screw, k = (0.3298, 0.3298, 0), at 5 K, by neutron diffraction, on a single crystal (Frontzek et al., arXiv:1109.1747, 2011).", "The measured Néel temperature of its Cr atoms is 24.2 K, with order between the layers only below 23.6 K, from the magnetic susceptibility, on a single crystal (Frontzek et al., arXiv:1109.1747, 2011).", "The measured Weiss temperature is −211 K (quoted by Baenitz et al., arXiv:2109.02582, 2021).", "A real order can be non-collinear, or repeat over a longer distance than any of the few arrangements that are calculated.", "A measured Weiss temperature is the intercept of a fit, and depends on the range that is fitted and on the crystal field as well as on the exchange.", "Measured: Curie-Weiss temperature -199 K."], "structure": {"cell": {"a": 2.972, "c": 17.095}, "sites": [["Cu", "3a", 0, 0, 0], ["Cr", "3b", 0, 0, 0.5], ["O", "6c", 0, 0, 0.1074]], "relaxed_in": "r²SCAN+U (U = 1 eV on Cr)", "starting_structure": "a measured one from the Crystallography Open Database"}, "ground_state": {"method": "r²SCAN+U", "program": "dft", "energy_above_hull_meV_per_atom": 0, "magnetic_order": "antiferromagnetic"}, "notes_on_the_results": {"notes": ["They are fitted to E = −Σ J e·e over pairs of unit vectors, so a positive J favours parallel spins. There are 6 couplings, out to 7.3 Å, which take in those of longer bonds. Of the couplings, 1 is too small to tell from none, and taken as none. The fit misses the energies by 0.04 meV per spin, where those energies span 7.5 meV per spin. One of the orders lies 1.4 meV per spin below the calculated order.", "All of one atom's couplings add up to: Cr +1.44 meV. In such a sum each counts as positive where it favours this order. In the model, parallel spins lie 6.1 meV per spin above this order, with the structure held.", "Cooled in UppASD, the model ends in a spiral or canted state, 2.2 meV per spin below this order. That gain is 75.4% of the cooled state's energy. In that state the Cr–Cr pairs at 2.97 Å that are parallel in this order have a mean cosine of −0.50, and the Cr–Cr pairs at 2.97 Å that are opposed in this order have a mean cosine of −0.50.", "In a classical Monte Carlo (UppASD) the cooled state orders at 9.9 K, against 23 K in mean field. Since that state isn't the collinear order that was calculated, neither of its temperatures is given as a value. Its layers or chains are hardly coupled, or their couplings cancel, and a lone layer or chain of such spins never quite orders. So the Monte Carlo's figure is only an estimate: the temperature at which the order spreads across the finite sample that was simulated, or across one of its layers. Whether and where the real crystal orders would depend on its anisotropy and on quantum fluctuations, which are left out.", "The remaining notes are on the crystal's structure and ground state.", "In its magnetic order, a distortion strains the crystal by up to 0.7%, which is averaged out in the structure that is given."]}, "run_times": {"this_property": ["r²SCAN+U single point, 18 runs (spin-polarised): from 9 s (8 atoms, 100 k-points) to 47 s (16 atoms, 60 k-points) on 4 vCPUs, summing to 5.9 min.", "UppASD, classical Heisenberg Monte Carlo temperature scan with the model's ground state (2 spins and 36 couplings per cell, supercells of some thousands of spins): 29 s on 16 vCPUs (Intel Xeon).", "Together these used 31 vCPU-minutes."]}}